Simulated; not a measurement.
{"formula": "HfMo2Mn9", "space_group": "Cm", "property": "plasma frequency and Fermi velocity", "method": {"name": "r²SCAN", "program": "The DFT code and BoltzTraP2 26.3.1", "known_error": "In our tests on 28 metals, its plasma frequencies missed the measured ones by 13% in the median and were mostly too high, most of all in the magnets Fe and FeSn, at 1.7 and 2.6 times the measured."}, "notes": ["BoltzTraP2 interpolated the bands from 372 irreducible k-points. The sums over the Fermi surface are at 300 K, without spin–orbit coupling. The plasma frequency is Drude's, unscreened. All electrons are taken to have one mean free path λ, which isn't calculated. Correlations that make electrons heavier are left out.", "These are the figures of the magnetic order that is given, and can change much with that order.", "The remaining notes are on the crystal's structure and ground state.", "A non-collinear magnetic order, of which none was calculated, may be lower.", "r²SCAN can give a metal moments that are too large, or that the real one lacks, and can choose the wrong order.", "r²SCAN's large moments on Mn made several metals' volumes over 5% too large in our tests."], "caution": "The crystal's structure or ground state is in some doubt; see the notes after the results.", "values": {"plasma_frequency_eV": 1.71, "rms_fermi_velocity_1e5_m_per_s": 1.47, "resistivity_times_mean_free_path_1e-16_ohm_m2": 27.2, "lowest_plasma_frequency_eV": 1.32, "highest_plasma_frequency_eV": 2.01, "resistivity_times_mean_free_path_along_best_axis_1e-16_ohm_m2": 20.5, "resistivity_times_mean_free_path_along_worst_axis_1e-16_ohm_m2": 40.8, "spin_polarisation_of_current_percent": -13}, "structure": {"cell": {"a": 8.372, "b": 5.014, "c": 8.507, "beta": 109.94}, "sites": [["Hf", "2a", 0, 0, 0], ["Mo", "2a", 0.1241, 0, 0.4382], ["Mo", "2a", 0.8313, 0, 0.562], ["Mn", "2a", 0.3365, 0, 0.0039], ["Mn", "2a", 0.3745, 0, 0.7361], ["Mn", "2a", 0.4774, 0, 0.501], ["Mn", "2a", 0.5671, 0, 0.2647], ["Mn", "2a", 0.6613, 0, 0.9983], ["Mn", "4b", 0.1308, 0.2459, 0.741], ["Mn", "4b", 0.3092, 0.2517, 0.261]], "relaxed_in": "r²SCAN", "starting_structure": "a calculated one from the Alexandria database"}, "ground_state": {"method": "r²SCAN", "program": "dft", "energy_above_hull_meV_per_atom": 170, "magnetic_order": "ferrimagnetic", "kind_of_order_is_decided_in_this_method": false}, "notes_on_the_results": {"notes": ["The plasma frequency is 2.01 eV along b, 1.72 along a and 1.32 normal to the ab plane, with a root mean square of 1.71.", "The resistivity times λ is 20.5 × 10⁻¹⁶ Ω m² along b, 27.0 at 7° from a and 40.8 at 7° from the normal to the ab plane, with a harmonic mean of 27.2.", "The mean plasma frequency is 1.13 eV for the majority spin and 1.28 eV for the minority spin, which add in squares. In these sums the two spins have 0.38 and 0.33 states per eV and atom, with root-mean-square velocities of 1.33 and 1.62 × 10⁵ m/s. With one relaxation time, the current's spin polarisation is 13%, in favour of the minority spin.", "The remaining notes are on the crystal's structure and ground state.", "The crystal's relaxation began in space group R-3m with 12 atoms in the primitive cell, and didn't keep that symmetry.", "The magnetic order is undecided, since the runs disagree on how the lowest states rank.", "Against the structure on which the magnetic orders were first compared, the lowest one's relaxation strains the crystal by up to 2.5% and shifts atoms by up to 0.19 Å."]}, "run_times": {"this_property": ["r²SCAN single point with band energies, 3 runs (12 atoms, 500 k-points, spin-polarised): from 68 s (bands at 141 k-points) to 93 s (bands at 372 k-points) on 16 vCPUs, summing to 4.2 min.", "BoltzTraP2, band interpolation and Boltzmann transport, 2 runs (12 atoms, 17 bands): 7 s (372 irreducible k-points) and 8 s (141 irreducible k-points) on 4 vCPUs (Intel Xeon).", "Together these used 68 vCPU-minutes."]}}